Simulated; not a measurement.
{"formula": "Li7NbO6", "space_group": "R3", "property": "point defect", "of": {"defect": "interstitial O"}, "method": {"name": "r²SCAN supercell at one k-point, searched from several starting structures in PBEsol, corrected for its size, and set against HSE06's band edges", "program": "VASP 6.6.1, with our DFT code for the band edges and the permittivity, and pydefect 0.10.1 for the correction"}, "notes": ["Charges from +4 to −2 were calculated, in a supercell of 84 atoms whose images lie 9.7 Å apart. There, at one mean-value k-point, away from Γ, VASP relaxed 25 defect structures with PBEsol, and then, with r²SCAN, the best at each charge that the defect held. A relaxation stops, often at its first step in the second functional, once it is predicted to gain under 4 meV more in the first or 8 meV in the second, and that gain is counted. One that runs out of steps may have up to 50 meV left. The size correction (after Kumagai and Oba) uses a static permittivity of 12.5 to 15.8 by axis.", "Each charge's spin was chosen at a k-point that splits degenerate levels, and in PBEsol unless another came close there, so a higher one may be the true one. Only its likeliest places were calculated, so a lower one may have been missed. Only the nearest neighbours are listed, so longer bonds may be left out.", "The remaining notes are on the crystal's structure and ground state.", "In a wide-gap oxide of Ti, V, Nb, Ta, Mo or W, the gap in r²SCAN is typically 0 to 15% below the measured edge of absorption, by our tests."], "caution": "Some of these results are doubtful; see the notes after them.", "structure": {"cell": {"a": 5.516, "c": 14.576}, "sites": [["Li", "3a", 0, 0, 0], ["Li", "9b", 0.0065, 0.3886, 0.4619], ["Li", "9b", 0.0151, 0.7278, 0.5645], ["Nb", "3a", 0, 0, 0.3477], ["O", "9b", 0.0486, 0.6771, 0.095], ["O", "9b", 0.0549, 0.3531, 0.932]], "relaxed_in": "r²SCAN", "starting_structure": "a calculated one from the Materials Project"}, "values": {"stable_charges": null, "transition_levels": null, "formation_energy_with_fermi_level_at_valence_band_top_eV": null, "formation_energy_with_fermi_level_in_mid_gap_eV": null}, "ground_state": {"method": "r²SCAN", "program": "our DFT code", "energy_above_hull_meV_per_atom": 39, "magnetic_order": "none"}, "notes_on_the_results": {"notes": ["The perfect crystal gains by a distortion that a defect or a carrier set off in another calculation, so it is probably unstable at 0 K, and these numbers are for the undistorted form.", "The band edges are HSE06's, by our DFT code, 5.4 eV apart. Aligned by the mean electrostatic potential, HSE06's valence-band top lies 0.77 eV below r²SCAN's, and its conduction-band bottom 0.41 eV above r²SCAN's, whose gap is 4.19 eV with the supercell's settings. Unless it is said below, a deep level stays put while those edges move, so its depth changes by that edge's shift.", "The defect's levels aren't settled, since at a charge of +4 the whole cell rearranged. Started from the same rearrangement, the perfect supercell gains nothing that matters in PBEsol, so the rearrangement is the defect's own, and reaches too far for this cell.", "The study goes on without counting those runs of the defect, so none of the numbers below is settled. As the Fermi level rises through the gap, the defect's charge goes from +3 to +2, then 0, then −1, then −2. (+3/+2) lies 0.68 eV above the valence-band top and 4.68 eV below the conduction-band bottom. (+2/0) lies 0.90 eV above the valence-band top and 4.46 eV below the conduction-band bottom. It takes more than one electron at once, but there the charge +1 lies 0.02 eV higher, so near that a negative U isn't shown. (0/−1) lies 2.80 eV above the valence-band top and 2.56 eV below the conduction-band bottom. (−1/−2) lies 2.91 eV above the valence-band top and 2.45 eV below the conduction-band bottom.", "At a charge of −2, it has 4 Li at 1.80 to 2.01 Å and 1 Nb at 2.03 Å, and one Li atom has moved 1.5 Å towards it. At a charge of −1, with one unpaired electron and 84% of the atoms' spin on two O, it has 4 Li at 1.86 to 2.06 Å, 1 O at 2.05 Å and 1 Nb at 2.07 Å, and 2 Li atoms have moved 1.2 to 1.5 Å off their sites. At a charge of 0, it has 1 O at 1.49 Å, and one Li atom has moved 1.2 Å off its site. At a charge of +2, it has 2 O at 1.44 to 1.49 Å, and one Li atom has moved 1.3 Å away from it. At a charge of +3, with one unpaired electron and 74% of the atoms' spin on three O, it has 2 O at 1.36 to 1.39 Å, and 2 Li atoms have moved 1.9 to 2.1 Å away from it.", "Formation energy, not settled: 1.91 eV with the Fermi level in mid-gap (−0.58 eV at the valence-band top and −3.11 eV at the conduction-band bottom), under the conditions of growth that favour the defect most, with a chemical potential, counted from the element at 0 K, of −1.10 eV for O, in equilibrium with O₂ gas at 1000 K and 1 bar. Under the conditions that favour it least, it costs 3.67 eV more. Where the energy is below zero, the defect would form until it had moved the Fermi level. These energies put the crystal 39 meV per atom above its competing phases of other formulas, so it is taken as level with them, which narrows the chemical potentials' range or fixes them.", "At a charge of −1 the defect can capture a hole from the valence-band top, which frees 2.80 eV. Its luminescence isn't settled, since its levels aren't, so these numbers are only for information. The atoms then rearrange, by 12.2 amu^½ Å in mass-weighted distance, and give 1.99 eV to phonons, so the emission peaks at 0.81 eV. Of that relaxation, 0.40 eV is the correction for the cell's size, mostly for the ions' polarisation beyond it. The motion and its forces are only those within the cell. An atom moves by 1.5 Å or more, so that distance is too long if a like site lies nearer. By the forces that set off that motion, the phonons' mean energy is 35 meV, and so the Huang–Rhys factor is 56. That makes the band 0.62 eV wide at half its height in the cold, and 0.81 eV at 300 K. The two states' parabolas cross 0.08 eV up, which is the classical barrier to capture without light. Any error in HSE06's gap passes into these energies.", "At a charge of +4 at least one starting structure didn't settle, or rearranged the whole cell, and is left out.", "These further numbers aren't settled. Another state at a charge of +4 isn't counted, since the whole cell rearranged. If it is counted, then by r²SCAN's own states, at +4, +3, +2, +1, 0, −1 and −2, (+4/+3) lies 0.25 eV above the valence-band top."], "on_the_method": {"known_error": "This sort of defect wasn't checked systematically, but donors' levels deeper than 0.1 eV were 0.4 eV from measured ones on average, and anion vacancies' 0.6 eV; formation energies were 0.5 eV off for Schottky and Frenkel pairs, nearly all in halides, and a like calculation of neutral oxygen vacancies was 0.8 eV off."}}, "run_times": {"this_property": ["Our DFT code, r²SCAN single point (14 atoms, 4×4×4 k-mesh): 5 s on 4 vCPUs (Intel Xeon Platinum 8124M).", "Our DFT code, HSE06 single point with band energies (14 atoms, 50 k-points, bands at 4 k-points): 50 s on 16 vCPUs (Intel Xeon).", "Our DFT code, r²SCAN single point with band energies (14 atoms, 196 k-points, bands at 4 k-points): 6 s on 4 vCPUs (AMD EPYC 9R45).", "Our DFT code, r²SCAN DFPT Γ-point phonons, permittivity and Born charges with their ground state (14 atoms, 4×4×4 k-mesh, further k-points of its own for the field's response): 20 s on 16 vCPUs (AMD EPYC).", "pydefect, finite-size charge corrections, 30 runs: 1 to 4 s each on 4 vCPUs, summing to 78 s.", "Its runs, timed or not, include those on the perfect crystal, and any on an element, but not those behind its hull of competing phases."]}}